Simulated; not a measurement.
{"film": "amorphous InGaZnO₄ of low density (5.24 g/cm³)", "defect": "an added water molecule", "series": "Water molecules in amorphous InGaZnO₄ of low density (5.24 g/cm³), from site to site", "method": "Plane-wave PAW DFT in our DFT code, at the one k-point (¼, ¼, ¼) and at the film's own fixed lattice. r²SCAN found the structures, with the middle of a smooth cutoff at 330 eV in the searches and then at 540 eV. HSE06, DD-PBE0 and HISS are single points at those structures, at 510 eV. DD-PBE0 has 1/ε∞ = 0.307 of exact exchange, by the film's calculated ε∞, and HISS is a double range-separated hybrid. An even number of electrons was relaxed without spin, and then tested for a lower magnetic state in r²SCAN, but not in the hybrids. \"HSE06, relaxed\" is no single point, but has each structure converged again in HSE06. At each charge DFT relaxed starting structures about the site. Where a first round of those gave a form of the wanted sort, with an even number of electrons, a learned potential proposed more. The lowest form of that sort was taken, which needn't be the lowest in the cell. Where hops were searched, it then settled, step by step, into any lower minimum that it reaches with its charge kept, either over less than 0.2 eV or, if that minimum is no hop away, by a way no higher than its lowest hop. The film wasn't annealed about it. Only the neutral molecule was searched, whole or split into two hydroxyls. For those, each H in turn was also tried on every O within 6 Å of the chosen one, so they needn't be neighbours. The first starts lay within about 3.5 Å of the chosen O, and were followed wherever they relaxed to. No dispersion correction was added, which would lower a molecule's energy in the film. Its turning and rattling are treated as harmonic vibrations, which is crude in a wide void. A formation energy counts from the free molecule at rest. The edges are from a 2×2×2 mesh through Γ. Electrons that spread over more than a quarter of the atoms are the band's, and give no value. Atoms' charges and spins, lengths and harmonic wavenumbers are r²SCAN's, the last with all but the defect's own atoms held. A free energy adds the ideal gases, those atoms' modes and an O₂'s spin states, less the chosen O's three modes for each O of the film that those atoms include or replace, and no other change in the film's vibrations or edges. To see whether the glass itself had relaxed, each of r²SCAN's forms was undone and relaxed, which can miss a gain. A form one hop away wasn't, and may include one. It's the end of a hop that was recorded, and others may end lower. In, Ga and Zn count as bonded to O, F or N within 2.65, 2.35 and 2.5 Å, and to Cl within 0.35 more. Two anions are bonded within 2.1 Å, or 2.3 with Cl. A metal's count of O leaves out an added O₂. Its bond to O is broken or made if it passes that length by 0.15 Å on both sides. Coordinates are in Å from the middle of the defect's anions, or from the O that has most of a lone hole, as are a form's distances to the chosen site and to other forms. The film's change leaves out any atom that is added or taken out, with its bonds.", "film's_making": "The film is modelled by 8 cubic, periodic and stoichiometric cells of 168 atoms, with no surface and no hydrogen of their own. A learned potential cooled each from a melt, at 10 K/ps from 1,900 to 700 K, in a swollen box that it then released, which left it less dense, with wider voids. r²SCAN relaxed the cells to zero pressure, though a cube keeps a shear stress of about 1 GPa, and aged them: it put a vacancy (neutral, and +2) or a proton at each O, or a hydride beside each metal atom, relaxed, undid that and relaxed again, and kept any form that was over 0.04 eV lower with no O–O or metal–metal bond. A wider search can still find lower ones. A sputtered or ALD film isn't made so, and its structure may differ.", "known_errors": "At 30 sites of ten such defects in three compositions, r²SCAN's search was repeated with up to twice the starts and other random shakes. Of their 55 forms, 51 kept their energy within 0.05 eV. The other four differed by 0.3 to 0.5 eV (20 to 35% of r²SCAN's mean gap), two each way, so a search can miss a lower form. In cells four times as large, relaxed again in r²SCAN at the lower cutoff and with no new search, 55 formation energies moved by 0.13 eV, and 39 levels by 0.12 (root mean squares; both about 9% of that gap). Those of charged added O, of two holes and of two trapped electrons moved by up to 0.5. At the same structures, 16 r²SCAN levels differed in VASP by 0.04 eV, and 47 formation energies by 0.08 (root mean squares; 3 and 6% of that gap).", "lab_check": "No energy or level of this defect in an amorphous film was compared with a measurement, so those and their trends with composition are unchecked. In crystals, the enthalpies of making Zn(OH)₂, GaOOH and In(OH)₃ from their metals' oxides and water vapour were compared with measured ones, at 298 K and with r²SCAN's harmonic modes. HSE06's were 20% off (0.14 eV for each H₂O; a root mean square), within our bar of 0.2 eV, DD-PBE0's 19%, HISS's 18% and r²SCAN's 6%. HSE06's changes between metals were off by 97% of the measured changes (0.2 eV), which misses our bar of 50%, mostly as it binds GaOOH's water too weakly. The other hybrids' were about as far off, and r²SCAN's by 25%.", "cell": {"atoms": "In24 Ga24 Zn24 O96", "side_Å": 13.43, "film's_density_g/cm³": 5.24}, "site": "cell 1, site 143, an O that was chosen beside its cell's widest void", "cell's_gap_eV": {"r²SCAN": 1.5, "HSE06": 2.66, "DD-PBE0": 3.92, "HISS": 3.55, "HSE06, relaxed": 2.73}, "charges": [{"charge": "0", "starting_structures": "174", "it_is": "two hydroxyls", "its_anions": [{"atom": "O", "its_metals_(and_how_many_O_each_has)": "Zn at 2.04 Å (4 O), In at 2.15 Å (5 O), In at 2.61 Å (5 O)", "Bader_charge_e": -1.25}, {"atom": "O", "its_metals_(and_how_many_O_each_has)": "Zn at 1.90 Å (4 O), Zn at 2.00 Å (4 O)", "Bader_charge_e": -1.24}], "hydrogen": [{"nearest_O_Å": 0.965, "next_O_Å": 2.52, "between_those_O_Å": 3.07, "nearest_O's_metals": "Zn at 1.90 Å (4 O), Zn at 2.00 Å (4 O)", "other_H_Å": 5.012, "Bader_charge_e": 0.58}, {"nearest_O_Å": 0.967, "next_O_Å": 2.63, "between_those_O_Å": 2.98, "nearest_O's_metals": "Zn at 2.04 Å (4 O), In at 2.15 Å (5 O), In at 2.61 Å (5 O)", "other_H_Å": 5.012, "Bader_charge_e": 0.57}], "from_the_chosen_site_Å": 2.21, "film's_change": {"furthest_move": "Zn by 1.00 Å", "move_over_0.5_Å": "3 Zn and 3 O", "bonds_broken": "3 Zn–O", "bonds_made": "2 Zn–O"}, "atoms_within_3.5_Å_xyz": "Zn 0.77 0.58 0.98; Zn -1.50 -0.79 -0.91; O 1.07 1.65 -0.73; O -1.07 -1.65 0.73; O 1.89 -0.94 0.31; O -1.02 1.09 1.61; O -0.11 -0.53 -2.19; H -0.27 -2.19 0.62; In 1.90 -0.59 -1.77; H 1.70 2.30 -0.40; O -2.80 0.70 -1.03; Zn -2.68 1.72 0.55; O 1.91 1.64 2.13", "its_own_atoms'_wavenumbers_cm⁻¹": [3773, 3738, 923, 875, 533, 480, 474, 467, 317, 270, 210, 167], "formation_energy_eV": {"r²SCAN": -1.44, "HSE06": -1.24, "DD-PBE0": -1.27, "HISS": -1.38, "HSE06, relaxed": -1.24}, "to_add_for_a_free_energy_eV": {"against": "0.01 bar of H₂O"}, "lowest_form_of_the_other_sort": {"it_is": "a whole molecule", "its_anions": [{"atom": "O", "its_metals_(and_how_many_O_each_has)": "In at 2.44 Å (6 O)", "Bader_charge_e": -1.29}], "hydrogen": [{"nearest_O_Å": 1.026, "next_O_Å": 1.52, "between_those_O_Å": 2.54, "nearest_O's_metals": "In at 2.44 Å (6 O)", "other_H_Å": 1.568, "Bader_charge_e": 0.64}, {"nearest_O_Å": 0.98, "next_O_Å": 1.98, "between_those_O_Å": 2.82, "nearest_O's_metals": "In at 2.44 Å (6 O)", "other_H_Å": 1.568, "Bader_charge_e": 0.61}], "from_the_chosen_site_Å": 4.7, "film's_change": {"furthest_move": "In by 0.25 Å"}, "atoms_within_3.5_Å_xyz": "O 0.00 0.00 0.00; H 0.81 -0.23 0.49; H 0.33 0.72 -0.65; In -2.13 0.92 0.76; O 0.58 1.93 -1.54; O -2.39 0.29 -1.22; In -1.32 -1.50 -1.86; O 2.74 0.18 0.66; O -1.45 -2.71 -0.18; O -1.47 0.57 2.69; Zn 2.15 1.94 1.24; O -0.55 -0.14 -3.21; In -1.29 1.76 -2.61; O -1.93 2.81 -0.23; Zn -0.18 3.46 -0.43", "its_own_atoms'_wavenumbers_cm⁻¹": [3475, 2569, 1685, 1060, 785, 687, 296, 255, 147], "formation_energy_eV": {"r²SCAN": -1.06, "HSE06": -0.73, "DD-PBE0": -0.74, "HISS": -0.76, "HSE06, relaxed": -0.73}, "to_add_for_a_free_energy_eV": {"against": "0.01 bar of H₂O", "100 °C": 0.82}}}], "two_hydroxyls_over_the_whole_molecule_eV": {"r²SCAN": -0.39, "HSE06": -0.51, "DD-PBE0": -0.53, "HISS": -0.62, "HSE06, relaxed": -0.51}, "note_on_the_runs": "A run of rough relaxations has up to four, with the time of all and the steps of the longest.", "run_times": ["rough r²SCAN relaxations of a search, in our DFT code, 47 runs (168 to 171 atoms): 88 to 3,538 s each on 4 vCPUs (AMD EPYC, Intel Xeon).", "relaxations with a learned potential, and not DFT (171 atoms): 8 s on one shared H100.", "r²SCAN relaxation and single point, in our DFT code, 2 runs (171 atoms): 268 to 307 s each on 8 vCPUs (AMD EPYC, Intel Xeon).", "single points in HSE06, DD-PBE0, HISS, with the search for lower states, in our DFT code, 2 runs (171 atoms): 44 to 64 s each on one H100.", "HSE06 relaxation and single point, in our DFT code, 3 runs (168 to 171 atoms): 22 to 32 s each on one H100.", "r²SCAN force constants by finite differences, in our DFT code, 3 runs (168 to 171 atoms): 464 to 1,504 s each on 8 vCPUs (AMD EPYC, Intel Xeon).", "the molecule H₂O in each method, with its modes, in our DFT code (3 atoms): 365 s on 8 vCPUs (Intel Xeon).", "rough r²SCAN relaxations of a search, in our DFT code (168 atoms): 51 s on 8 vCPUs (AMD EPYC).", "r²SCAN relaxation and single point, in our DFT code (168 atoms): 16 s on one H200.", "single points in HSE06, DD-PBE0, HISS, with the search for lower states, in our DFT code (168 atoms): 54 s on one H200.", "single points in r²SCAN, HSE06, DD-PBE0, HISS, with the search for lower states, in our DFT code (168 atoms): 133 s on one H200.", "single points in HSE06, with the search for lower states, in our DFT code (168 atoms): 43 s on one H200."]}